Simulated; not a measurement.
{"material": "amorphous Si₅₁Al₄₉ oxide", "family": "silicate glasses and oxynitrides", "design": {"base": "Si", "second": "Al", "second_percent": 49, "third": null, "third_percent": 0, "fourth": null, "fourth_percent": 0, "nitrogen": 0}, "nominal_atomic_percent": {"Al": 17.79, "O": 63.7, "Si": 18.51}, "method": "One cell of this glass, which learned potentials quenched from the melt and DFT then relaxed. One cell's values scatter about the glass's. Springs kept the hot anions from pairing. So fast a quench leaves more disorder than a real glass has, and the composition may really crystallise or unmix. VASP then calculated the cells in r²SCAN+rVV10 at one k-point, without spin. A cell counts as relaxed if no force is over 0.15 eV/Å. A learned potential proposes how the ions follow a strain or a field, and directions in which it slides are pinned. That can leave one cell's modulus a fifth too high. The moduli are Voigt's averages, an upper bound. Neighbours are counted within 1.32 times the cation's usual distance to its three nearest anions, and their means are over the cations. The mean bond length averages each kind of bond's median. The formation energy is from the elements' crystals and molecules, whose runs had their own cutoff and k-meshes, with no correction. The electrons' responses are plain r²SCAN's. The spectrum is of independent electrons on a finer mesh, with the empty bands raised by HSE06's shift. Tauc's line is fitted where α is 30,000 to 200,000 per cm, and no gap is given where it ends well below the cells' lowest transitions. The index is at 633 nm, from ε∞ in a finite field, with that spectrum's dispersion.", "check_against_measurements": {"summary": "Against measurements on dense films and bulk glasses of oxides and oxynitrides, this method's mean error, and its root-mean-square error in a change, were: density 1% low and 5% (45 cases); Young's modulus 18% low and 21% (29 cases); index 1% high and 3% (34 cases); dielectric constant κ 3% low and 37% (76 cases); Tauc gap 13% low and 23% (31 cases, and 1 with no value). Over amorphous materials of all sorts, they were 1% high and 2% for 50 bond lengths, and 1% high and 13% for 53 coordination numbers. No formation energy or thermal conductivity was compared.", "properties": {"density": {"bar": "met", "least_change_taken_as_resolved": "12%"}, "Young's modulus": {"bar": "missed, with an error in a change of 21% (23% among films), against a bar of 11% and 64% for predicting no change", "least_change_taken_as_resolved": "26%"}, "refractive index": {"bar": "missed, with an error in a change of 4.1% among films, against a bar of 3.5% and 19% for predicting no change", "least_change_taken_as_resolved": "7%"}, "dielectric constant κ": {"bar": "missed, with an error in a change of 37% (45% among films), against a bar of 15% and 90% for predicting no change", "least_change_taken_as_resolved": "57%"}, "Tauc gap": {"bar": "missed, with an error in a change of 23%, against a bar of 9% and 39% for predicting no change", "least_change_taken_as_resolved": "26%"}, "mean bond length": {"bar": "missed, with an error in a change of 2.7% among films, against a bar of 2% and 22% for predicting no change", "least_change_taken_as_resolved": "4%"}, "mean coordination number": {"bar": "missed, with an error in a change of 13% (15% among films), against a bar of 10% and 69% for predicting no change", "least_change_taken_as_resolved": "17%"}}}, "atoms_in_the_cell": {"Al": 18, "O": 65, "Si": 19}, "density_g_per_cm3": 2.811, "mean_coordination": 4.27, "mean_bond_length_angstrom": 1.724, "formation_energy_ev_per_atom": -3.061, "static_dielectric_constant": 6.887, "refractive_index": 1.595, "tauc_gap_ev": 6.274, "electronic_dielectric_constant": 2.512, "hse06_gap_between_levels_at_gamma_ev": 6.232, "failures": ["It gave no elastic constants. They came out unstable, which this method's noise can cause."], "structure_from_the_learned_potential": {"cubic_cell_side_angstrom": 10.702, "positions_angstrom": {"Al": [[4.196, 9.28, 7.341], [9.126, 2.547, 1.511], [1.383, 9.369, 0.26], [4.15, 0.179, 10.257], [6.956, 4.167, 10.327], [6.478, 9.607, 9.272], [6.245, 9.721, 1.99], [5.212, 2.352, 8.423], [6.562, 1.171, 0.325], [6.81, 4.902, 7.288], [7.828, 1.787, 8.211], [0.946, 4.117, 2.627], [6.754, 0.071, 6.33], [10.656, 7.847, 8.567], [10.492, 1.311, 3.485], [1.894, 8.267, 6.144], [0.902, 5.497, 7.974], [3.123, 7.746, 1.756]], "O": [[7.098, 6.843, 1.299], [4.57, 7.501, 0.893], [3.412, 1.204, 1.249], [8.363, 5.198, 10.305], [4.159, 7.533, 7.571], [0.37, 0.219, 7.189], [7.342, 6.53, 6.951], [7.408, 0.516, 9.55], [6.384, 0.876, 2.183], [9.772, 7.02, 0.946], [5.085, 1.755, 10.102], [1.066, 7.223, 7.362], [3.285, 8.681, 5.138], [7.885, 2.737, 3.248], [10.442, 4.859, 6.885], [1.138, 1.288, 9.208], [3.56, 2.737, 8.083], [8.674, 4.876, 2.093], [7.841, 9.529, 1.315], [5.675, 5.373, 10.37], [9.984, 0.167, 4.872], [6.631, 3.5, 8.71], [5.102, 10.059, 5.93], [1.677, 7.581, 0.608], [4.861, 3.53, 1.85], [7.969, 3.724, 6.661], [9.474, 2.386, 8.471], [5.401, 9.037, 3.356], [2.364, 3.183, 2.359], [3.758, 0.227, 3.746], [2.434, 9.682, 7.383], [9.26, 0.808, 2.255], [9.055, 4.73, 4.639], [0.552, 8.577, 5.122], [9.035, 8.021, 8.247], [0.324, 6.331, 9.511], [3.129, 3.604, 10.538], [6.936, 9.26, 7.458], [5.495, 2.525, 4.157], [5.558, 10.174, 0.399], [10.12, 2.46, 5.713], [8.455, 0.66, 6.914], [6.408, 7.928, 9.732], [5.087, 5.014, 6.998], [10.585, 9.772, 0.955], [2.553, 10.254, 9.92], [2.882, 6.834, 3.159], [10.315, 2.628, 0.238], [9.474, 9.006, 3.211], [10.35, 2.952, 2.854], [4.835, 10.153, 8.718], [8.626, 8.594, 5.674], [2.861, 6.206, 5.818], [3.957, 4.655, 4.159], [7.119, 0.493, 4.649], [0.865, 5.114, 1.201], [2.644, 9.517, 1.75], [0.564, 9.296, 9.253], [7.529, 2.698, 0.545], [1.31, 0.69, 3.043], [6.211, 1.459, 7.331], [1.29, 4.974, 4.098], [2.775, 5.254, 8.234], [1.064, 3.753, 8.907], [6.482, 4.875, 3.586]], "Si": [[3.454, 2.912, 1.269], [9.936, 0.955, 6.368], [2.709, 5.681, 4.247], [6.709, 1.604, 3.612], [0.504, 6.432, 0.447], [9.298, 9.882, 1.853], [5.875, 6.912, 0.156], [9.447, 3.972, 6.039], [8.014, 4.38, 3.484], [1.416, 10.51, 8.481], [5.146, 3.933, 3.424], [0.046, 2.461, 9.433], [8.463, 6.067, 0.947], [9.841, 9.141, 4.751], [7.965, 8.0, 7.08], [4.402, 9.623, 4.492], [2.723, 3.729, 8.995], [2.731, 0.282, 2.512], [3.871, 6.033, 7.124]]}}, "structure_relaxed_by_dft": {"cubic_cell_side_angstrom": 10.675, "positions_angstrom": {"Al": [[4.194, 9.268, 7.329], [9.098, 2.543, 1.52], [1.385, 9.348, 0.26], [4.139, 0.19, 10.241], [6.946, 4.158, 10.288], [6.462, 9.595, 9.254], [6.238, 9.692, 1.975], [5.193, 2.335, 8.396], [6.554, 1.178, 0.324], [6.792, 4.867, 7.26], [7.806, 1.798, 8.175], [0.94, 4.108, 2.628], [6.738, 0.066, 6.309], [10.624, 7.829, 8.549], [10.464, 1.317, 3.5], [1.903, 8.208, 6.118], [0.893, 5.48, 7.968], [3.111, 7.729, 1.749]], "O": [[7.058, 6.819, 1.296], [4.536, 7.476, 0.859], [3.406, 1.208, 1.241], [8.346, 5.2, 10.259], [4.155, 7.526, 7.559], [0.361, 0.199, 7.176], [7.326, 6.494, 6.935], [7.394, 0.529, 9.521], [6.371, 0.872, 2.17], [9.739, 7.018, 0.959], [5.073, 1.766, 10.085], [1.064, 7.203, 7.356], [3.264, 8.663, 5.093], [7.863, 2.734, 3.237], [10.423, 4.833, 6.873], [1.155, 1.299, 9.165], [3.546, 2.73, 8.06], [8.638, 4.861, 2.075], [7.828, 9.501, 1.288], [5.656, 5.35, 10.322], [9.963, 0.142, 4.859], [6.626, 3.479, 8.676], [5.089, 10.027, 5.911], [1.667, 7.567, 0.617], [4.86, 3.535, 1.863], [7.947, 3.689, 6.624], [9.456, 2.387, 8.435], [5.392, 9.002, 3.333], [2.361, 3.18, 2.363], [3.775, 0.244, 3.73], [2.434, 9.652, 7.359], [9.23, 0.808, 2.269], [9.043, 4.729, 4.622], [0.547, 8.513, 5.108], [9.001, 8.007, 8.238], [0.313, 6.316, 9.495], [3.129, 3.616, 10.518], [6.91, 9.238, 7.44], [5.484, 2.509, 4.163], [5.547, 10.148, 0.391], [10.102, 2.438, 5.669], [8.429, 0.654, 6.892], [6.397, 7.913, 9.697], [5.071, 4.996, 6.976], [10.57, 9.774, 0.952], [2.551, 10.234, 9.897], [2.892, 6.799, 3.141], [10.284, 2.605, 0.242], [9.444, 8.967, 3.194], [10.325, 2.947, 2.849], [4.824, 10.155, 8.695], [8.591, 8.561, 5.657], [2.844, 6.221, 5.81], [3.933, 4.623, 4.19], [7.111, 0.471, 4.629], [0.852, 5.093, 1.2], [2.647, 9.498, 1.748], [0.564, 9.271, 9.238], [7.509, 2.706, 0.551], [1.306, 0.689, 3.053], [6.191, 1.456, 7.298], [1.27, 4.97, 4.099], [2.768, 5.249, 8.216], [1.057, 3.756, 8.901], [6.46, 4.874, 3.612]], "Si": [[3.456, 2.917, 1.273], [9.912, 0.938, 6.346], [2.696, 5.665, 4.245], [6.697, 1.593, 3.603], [0.495, 6.417, 0.456], [9.279, 9.861, 1.845], [5.849, 6.892, 0.136], [9.431, 3.954, 6.013], [7.991, 4.379, 3.478], [1.419, 10.479, 8.456], [5.131, 3.923, 3.445], [0.047, 2.458, 9.407], [8.433, 6.06, 0.94], [9.815, 9.095, 4.737], [7.933, 7.972, 7.066], [4.395, 9.597, 4.471], [2.717, 3.726, 8.977], [2.726, 0.292, 2.511], [3.863, 6.025, 7.114]]}}, "run_times": ["melt and quench on the learned potential PET-MAD-S 1.6 (with VASP's single points, to correct its pressure), 3 runs (102 atoms): 4,038 to 9,279 s each on 4 vCPUs (AMD EPYC, Intel Xeon).", "r²SCAN+rVV10 relaxation in VASP, 6 runs (99 to 102 atoms): 262 to 566 s each on 16 vCPUs (AMD EPYC).", "r²SCAN response to a field in VASP, 4 runs (99 to 102 atoms): 752 to 1,686 s each on 16 vCPUs (AMD EPYC, Intel Xeon).", "r²SCAN+rVV10 force constants in VASP, 4 runs (99 to 102 atoms): 439 to 627 s each on 16 vCPUs (AMD EPYC, Intel Xeon).", "r²SCAN+rVV10 elastic constants in VASP, with no result: 1,181 s on 16 vCPUs (AMD EPYC).", "HSE06 levels in VASP, 4 runs (99 to 102 atoms): 114 to 132 s each on 16 vCPUs (AMD EPYC, Intel Xeon).", "r²SCAN optical spectrum in VASP, 4 runs (99 to 102 atoms): 387 to 693 s each on 16 vCPUs (AMD EPYC, Intel Xeon).", "melt and quench on the learned potential PET-MAD-S 1.6, 3 runs (99 to 102 atoms): 3,425 to 7,322 s each on 4 vCPUs (AMD EPYC, Intel Xeon).", "r²SCAN+rVV10 elastic constants in VASP, 5 runs (99 to 102 atoms): 622 to 1,305 s each on 16 vCPUs (AMD EPYC, Intel Xeon).", "r²SCAN response to a field in VASP (again, by damped steps, as the Born charges had missed their sum rule) (102 atoms): 2,547 s on 16 vCPUs (AMD EPYC)."]}